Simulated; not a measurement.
{"formula": "LaAgSb2", "space_group": "P4/nmm", "property": "the elastic constants, and the bulk, shear and Young's moduli", "method": {"name": "small strains, starting from the crystal as relaxed in vdW-DF3-opt2", "program": "VASP 6.6.1", "run_in": "vdW-DF3-opt2", "as_run": ["VASP strained the relaxed crystal, in vdW-DF3-opt2."], "in_general": "The cell is strained slightly along each independent direction, its atoms are relaxed, and the elastic constants are read from the stresses, in the ground state's own method and magnetic order. The moduli are Hill's means for a dense polycrystal at 0 K. They say how a perfect crystal gives at first, and nothing of when it yields or breaks. Our DFT code, VASP or ABINIT gives the forces and stresses, and our own scripts fit the constants to them. Outside our DFT code they also relax the atoms, and they correct VASP's stress for its cutoff."}, "notes": ["VASP strained the relaxed crystal, in vdW-DF3-opt2."], "caution": "Some of these results are doubtful; see the notes after them.", "structure": {"origin_choice": 2, "cell": {"a": 4.415, "c": 10.756}, "sites": [["La", "2c", 0.25, 0.25, 0.2587], ["Ag", "2a", 0.75, 0.25, 0], ["Sb", "2b", 0.75, 0.25, 0.5], ["Sb", "2c", 0.25, 0.25, 0.8284]], "relaxed_in": "vdW-DF3-opt2", "starting_structure": "a calculated one from the Materials Project"}, "values": {"bulk_modulus_in_GPa": 67, "shear_modulus_in_GPa": 33, "Young's_modulus_in_GPa": 84}, "notes_on_the_results": {"notes": ["Elastic constants in GPa (atoms relaxed under strains of about 2%, x along a and y in the plane of a and b): C₁₁ = 115, C₁₂ = 54.6, C₁₃ = 46.8, C₃₃ = 83.7, C₄₄ = 32.0, C₆₆ = 49.3.", "A polycrystal, by Hill's mean: bulk modulus 66.6 GPa, shear modulus 32.7 GPa, Young's modulus 84.3 GPa, Poisson's ratio 0.29.", "A strain moves atoms by up to 0.08 Å, so a constant may depend on the strain's size."]}, "run_times": {"this_calculation": ["The learned potential PET-OMat, finite-difference Hessian to precondition DFT's relaxation, 5 runs (8 atoms): 9 to 10 s each on 4 vCPUs, summing to 46 s.", "VASP, vdW-DF3-opt2 relaxation in a fixed cell for the elastic constants, 5 runs (8 atoms, 1,575 k-points): from 13 min (2 steps) to 95 min (4 steps) on 16 vCPUs (AMD EPYC), summing to 4.2 h.", "VASP, vdW-DF3-opt2 single point for the elastic constants (8 atoms, 1,575 k-points): 8.4 min on 16 vCPUs (AMD EPYC).", "Together these used 70 vCPU-hours."]}}